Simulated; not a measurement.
{"material": "amorphous SiO₂/largely crystalline HfO₂ with an oxide layer of 75% Lu and 25% Dy", "family": "dipole layers between amorphous silica and largely crystalline hafnia", "design": {"dopant": "Dy", "codopant": "Lu", "share": 75}, "added_cations_1e14_per_cm2": {"Dy": 1.81, "Lu": 5.44}, "method": "Learned potentials made this structure. NEP89 quenched the two films, and PET-MAD relaxed them, and then, with every mass set to 25 u, melted the middle of the stack at 5000 K, held it at 3200 K for 4.5 ps, cooled it to 1400 K in 9 ps and then to 100 K, and relaxed it. r²SCAN in our DFT code at 500 eV (PAW, Γ point, dipole correction) then relaxed it for up to 12 steps, towards 0.12 eV/Å. Atoms tagged 0 stayed where the potentials put them, and those tagged 2 moved as one body. The undoped stacks' and crystalline oxides' values were calculated beforehand in our DFT code, with the same PAW files. A threshold shift is the vacuum step of a blank, which is the same stack with a layer of HfO₂, less this stack's. The learned potential is poor for open 4f shells, so it melted Y in place of Dy, and only the DFT relaxation tells the two apart. There Dy is trivalent, with its 4f electrons held in the core, so their levels are left out of the gap.", "check_against_measurements": "This method missed its check: for six elements, differences between mean shifts were 0.32 V off, where 0.25 was allowed and predicting no change gives 0.44. That supports a large change's direction, and not its size. The other quantities are unchecked. Measured with Dy alone, in other stacks: about −0.25 V from a 1 nm cap, of which an unknown share reached the interface (Van Elshocht et al., Journal of Vacuum Science and Technology B 27, 209, 2009). No measured shift was compared for Lu.", "limits": "There is no silicon channel, gate metal or fixed charge, and the layer was put at the interface by hand. The potentials have no explicit long-range electrostatics. PET-MAD's energies favour large dipoles more than r²SCAN's do, so it probably exaggerates differences between layers. The slab's free faces can set its gap. The melt's height is fixed by an assumed volume for each oxide, which the added thickness mostly repeats.", "note": "This is one small glass. Its step scatters from glass to glass by 0.6 to 1.2 V, depending on the layer, so only the mean of many is a prediction. A state's shares are as our DFT code divides it among the atoms, and another division would give other shares.", "caution": "Some of these results are doubtful; see the notes after them.", "zero_of_the_shifts": "The blank only adds HfO₂ to HfO₂, which should shift nothing, yet its vacuum step lies 0.26 ± 0.05 V from that of the stack with no layer, for an unknown cause. So the zero of these shifts is unsure by about that much, and those from the blank were mostly more negative than the measured ones.", "threshold_shift_of_all_cells_V": {"mean": -0.384, "standard_error": 0.072, "cells": 127, "mean_from_the_stack_with_no_layer": -0.117}, "r2SCAN": {"vacuum_step_hafnia_less_silica_eV": -1.006, "slab_gap_eV": 4.01, "highest_filled_state_shares": {"O": 0.9, "Si": 0.01, "Hf": 0.01, "Dy": 0.0, "Lu": 0.07}, "lowest_empty_state_shares": {"O": 0.38, "Si": 0.0, "Hf": 0.6, "Dy": 0.0, "Lu": 0.02}, "threshold_shift_V": 0.232, "largest_force_left_eV_per_angstrom": 0.103, "dopants": {"Dy": {"effective_coordination_number": 5.08, "oxygen_bond_angstrom": 2.239, "share_of_its_oxygens_on_Si": 0.33, "share_of_its_oxygens_on_Hf": 0.67}, "Lu": {"effective_coordination_number": 5.35, "oxygen_bond_angstrom": 2.212, "share_of_its_oxygens_on_Si": 0.2, "share_of_its_oxygens_on_Hf": 0.76}}, "Si_O_Si_bridges": 44, "oxygens_on_one_Si": 8, "O_O_bonds": 0}, "structure_from_the_learned_potentials": {"cell_angstrom": [10.5, 10.5, 29.0], "elements": "O O O O O O Si O O O O Si O Si O O O O O O Si Si O O O Si O O Si Si O O Si O O O Si Si O O O Si O Si O Si O O O O O Si Si Si O O Si Si O Si O Si O Si O O O Si O O O Si O O O Hf O O O Hf Hf Hf O O O Hf Hf O O O O O O O O O O O Hf O O Hf O Hf O Hf O O Hf Hf O O Hf O O Hf Hf Hf O O O O O Hf Hf Hf O O O O O O Hf O O O Hf Hf O O Hf Hf O O O Dy O O O O Lu Lu O O O Lu Lu Dy O O O Lu O Lu", "tags": "10001101011011010100010001101011110100110100101110011000110110110010001012112222121121221212222111111221211221212112211222212111121221121112221211111111111111111111", "positions_angstrom": [[1.125, 6.937, 12.29], [0.661, 9.747, 8.114], [6.392, 0.08, 5.85], [7.056, 6.276, 7.739], [8.872, 1.036, 11.741], [6.642, 4.553, 9.772], [3.548, 4.322, 8.361], [3.047, 1.421, 12.833], [1.014, 5.761, 5.491], [1.97, 8.914, 10.471], [1.84, 0.893, 15.682], [2.032, 4.522, 5.79], [4.28, 7.026, 11.542], [7.02, 9.649, 9.817], [0.21, 8.219, 5.996], [8.567, 2.186, 9.425], [8.786, 9.761, 6.839], [3.705, 5.349, 9.6], [6.623, 9.384, 8.264], [3.448, 2.837, 9.008], [7.683, 5.137, 8.67], [5.203, 8.304, 11.974], [4.848, 4.446, 7.392], [6.923, 8.059, 5.914], [3.56, 4.6, 5.138], [10.263, 6.253, 9.452], [5.12, 4.577, 11.826], [0.083, 6.417, 7.903], [1.604, 10.103, 9.4], [8.781, 2.547, 7.864], [8.645, 9.673, 10.0], [2.658, 4.89, 12.014], [3.508, 10.465, 13.274], [4.286, 9.624, 12.135], [0.452, 0.403, 5.736], [0.084, 4.409, 12.604], [10.4, 6.648, 6.293], [6.131, 1.59, 6.417], [0.802, 5.281, 10.222], [9.108, 1.656, 17.906], [1.228, 3.154, 5.341], [1.112, 5.338, 11.83], [7.602, 1.926, 6.976], [0.953, 1.858, 6.302], [10.33, 7.677, 10.153], [5.069, 4.354, 5.785], [8.76, 5.768, 9.686], [6.279, 8.576, 10.77], [7.15, 2.863, 11.666], [2.431, 1.623, 6.912], [10.278, 2.245, 7.356], [9.738, 10.385, 11.005], [7.755, 1.701, 10.749], [3.51, 1.493, 8.104], [5.62, 2.829, 5.465], [5.017, 1.381, 7.57], [1.662, 9.798, 15.264], [6.668, 4.387, 11.409], [8.871, 6.285, 5.806], [3.935, 5.484, 11.202], [0.527, 0.529, 10.23], [7.275, 6.494, 6.148], [7.533, 5.241, 12.472], [0.776, 8.199, 11.346], [2.263, 4.556, 7.402], [8.531, 4.134, 7.732], [6.595, 0.662, 10.295], [10.399, 9.663, 6.669], [6.222, 5.468, 5.393], [3.064, 0.186, 8.913], [10.338, 9.315, 12.074], [7.186, 9.444, 6.728], [4.444, 0.112, 14.643], [4.038, 10.234, 23.849], [0.207, 9.319, 19.161], [9.235, 8.055, 19.716], [9.274, 2.588, 21.848], [7.534, 7.794, 23.804], [7.54, 10.237, 23.852], [5.785, 3.835, 23.432], [5.877, 2.844, 19.709], [7.537, 1.177, 22.327], [4.562, 5.822, 15.761], [1.735, 4.28, 15.065], [4.036, 2.541, 23.799], [8.988, 4.361, 13.834], [4.04, 6.421, 22.326], [9.287, 0.057, 22.038], [7.567, 6.568, 20.231], [4.035, 4.984, 23.857], [0.501, 6.713, 20.209], [2.28, 2.581, 21.846], [0.54, 4.981, 23.862], [9.282, 7.835, 21.846], [5.789, 0.058, 22.034], [7.173, 1.251, 20.171], [4.048, 3.748, 19.196], [7.399, 7.823, 15.712], [2.352, 2.335, 19.603], [9.323, 4.331, 17.83], [6.551, 3.789, 17.617], [5.79, 9.086, 23.424], [5.783, 2.585, 21.844], [2.208, 5.714, 19.562], [7.535, 4.986, 23.861], [7.715, 5.35, 18.514], [7.281, 4.008, 14.975], [0.53, 2.539, 23.802], [9.284, 3.836, 23.436], [5.696, 7.454, 19.721], [5.789, 5.306, 22.042], [2.474, 0.258, 18.55], [7.537, 6.424, 22.332], [4.022, 6.373, 20.282], [5.479, 1.581, 18.15], [2.291, 9.083, 23.424], [0.541, 6.418, 22.329], [7.991, 2.622, 16.394], [7.61, 3.947, 19.946], [2.296, 7.83, 21.84], [7.53, 2.543, 23.804], [4.044, 7.792, 23.797], [9.288, 5.309, 22.049], [2.28, 9.085, 19.684], [4.037, 1.172, 22.324], [0.67, 4.273, 16.674], [4.08, 2.754, 16.102], [7.504, 0.975, 15.557], [0.613, 1.393, 20.18], [0.546, 7.789, 23.796], [7.275, 8.964, 19.5], [2.289, 5.303, 22.039], [9.288, 9.088, 23.429], [9.748, 3.232, 15.43], [0.668, 6.326, 16.455], [0.538, 10.23, 23.855], [4.583, 4.362, 17.139], [5.868, 10.43, 19.225], [1.142, 4.039, 19.82], [2.285, 0.055, 22.036], [0.536, 1.171, 22.329], [2.286, 3.835, 23.432], [8.908, 7.06, 18.06], [5.79, 7.834, 21.84], [5.83, 6.169, 18.219], [6.405, 9.669, 15.278], [9.02, 6.092, 14.577], [2.444, 7.571, 18.514], [4.403, 9.089, 19.793], [4.168, 1.356, 20.279], [2.701, 6.907, 16.405], [3.924, 0.599, 16.794], [0.173, 9.433, 15.834], [2.755, 9.027, 16.187], [2.137, 9.592, 13.723], [0.387, 0.571, 17.638], [2.694, 2.589, 14.511], [6.558, 6.218, 14.538], [5.914, 8.034, 13.403], [5.514, 9.72, 17.31], [1.353, 2.573, 17.755], [9.592, 2.932, 19.624], [2.626, 5.103, 17.646], [9.494, 7.567, 16.027]]}, "structure_after_r2SCAN": {"cell_angstrom": [10.5, 10.5, 29.0], "elements": "O O O O O O Si O O O O Si O Si O O O O O O Si Si O O O Si O O Si Si O O Si O O O Si Si O O O Si O Si O Si O O O O O Si Si Si O O Si Si O Si O Si O Si O O O Si O O O Si O O O Hf O O O Hf Hf Hf O O O Hf Hf O O O O O O O O O O O Hf O O Hf O Hf O Hf O O Hf Hf O O Hf O O Hf Hf Hf O O O O O Hf Hf Hf O O O O O O Hf O O O Hf Hf O O Hf Hf O O O Dy O O O O Lu Lu O O O Lu Lu Dy O O O Lu O Lu", "tags": "10001101011011010100010001101011110100110100101110011000110110110010001012112222121121221212222111111221211221212112211222212111121221121112221211111111111111111111", "positions_angstrom": [[1.179, 6.924, 12.253], [0.661, 9.747, 8.114], [6.392, 0.08, 5.85], [7.056, 6.276, 7.739], [8.914, 1.037, 11.746], [6.603, 4.543, 9.719], [3.548, 4.322, 8.361], [3.154, 1.564, 12.338], [1.014, 5.761, 5.491], [1.948, 8.855, 10.404], [2.018, 1.233, 15.214], [2.032, 4.522, 5.79], [4.37, 6.973, 11.54], [7.065, 9.664, 9.799], [0.21, 8.219, 5.996], [8.588, 2.177, 9.422], [8.786, 9.761, 6.839], [3.711, 5.366, 9.582], [6.623, 9.384, 8.264], [3.448, 2.837, 9.008], [7.683, 5.137, 8.67], [5.221, 8.347, 11.83], [4.848, 4.446, 7.392], [6.923, 8.059, 5.914], [3.56, 4.6, 5.138], [10.273, 6.233, 9.445], [5.082, 4.438, 11.768], [0.083, 6.417, 7.903], [1.615, 10.094, 9.388], [8.781, 2.547, 7.864], [8.688, 9.708, 9.965], [2.686, 4.852, 12.006], [3.597, 10.64, 12.879], [4.298, 9.665, 11.789], [0.452, 0.403, 5.736], [0.046, 4.389, 12.382], [10.4, 6.648, 6.293], [6.131, 1.59, 6.417], [0.916, 5.328, 10.142], [9.245, 1.933, 17.589], [1.228, 3.154, 5.341], [1.145, 5.337, 11.762], [7.602, 1.926, 6.976], [0.953, 1.858, 6.302], [10.265, 7.639, 10.186], [5.069, 4.354, 5.785], [8.791, 5.692, 9.696], [6.359, 8.512, 10.676], [7.257, 2.928, 11.66], [2.431, 1.623, 6.912], [10.278, 2.245, 7.356], [9.772, 10.392, 10.998], [7.802, 1.713, 10.762], [3.51, 1.493, 8.104], [5.62, 2.829, 5.465], [5.017, 1.381, 7.57], [1.779, 10.135, 14.891], [6.646, 4.401, 11.351], [8.871, 6.285, 5.806], [3.966, 5.453, 11.177], [0.571, 0.529, 10.243], [7.275, 6.494, 6.148], [7.449, 5.406, 12.305], [0.772, 8.177, 11.318], [2.263, 4.556, 7.402], [8.531, 4.134, 7.732], [6.635, 0.66, 10.34], [10.399, 9.663, 6.669], [6.222, 5.468, 5.393], [3.064, 0.186, 8.913], [10.342, 9.294, 12.058], [7.186, 9.444, 6.728], [4.57, 0.363, 14.207], [4.218, 10.558, 23.436], [0.376, 9.633, 18.758], [9.404, 8.386, 19.309], [9.455, 2.911, 21.434], [7.715, 8.118, 23.39], [7.72, 10.56, 23.439], [5.966, 4.159, 23.018], [6.072, 3.17, 19.304], [7.717, 1.5, 21.914], [4.676, 6.106, 15.401], [1.772, 4.415, 14.637], [4.216, 2.865, 23.386], [8.971, 4.533, 13.618], [4.221, 6.745, 21.913], [9.468, 0.381, 21.625], [7.74, 6.905, 19.821], [4.215, 5.308, 23.444], [0.681, 7.031, 19.803], [2.461, 2.905, 21.433], [0.721, 5.304, 23.448], [9.463, 8.159, 21.433], [5.97, 0.382, 21.621], [7.321, 1.576, 19.762], [4.193, 4.035, 18.797], [7.586, 8.135, 15.409], [2.532, 2.629, 19.198], [9.502, 4.647, 17.485], [6.67, 4.108, 17.34], [5.97, 9.41, 23.011], [5.963, 2.908, 21.43], [2.387, 6.012, 19.171], [7.716, 5.309, 23.448], [7.892, 5.668, 18.139], [7.291, 4.259, 14.785], [0.711, 2.862, 23.389], [9.465, 4.159, 23.023], [5.87, 7.784, 19.295], [5.969, 5.629, 21.629], [2.646, 0.576, 18.159], [7.718, 6.748, 21.918], [4.215, 6.674, 19.864], [5.679, 1.895, 17.709], [2.471, 9.407, 23.011], [0.721, 6.742, 21.916], [8.043, 2.834, 16.141], [7.791, 4.285, 19.593], [2.477, 8.154, 21.426], [7.71, 2.866, 23.391], [4.225, 8.115, 23.384], [9.469, 5.632, 21.636], [2.457, 9.394, 19.294], [4.217, 1.496, 21.911], [0.811, 4.517, 16.284], [4.229, 3.07, 15.656], [7.59, 1.239, 15.213], [0.788, 1.696, 19.784], [0.726, 8.113, 23.383], [7.428, 9.297, 19.077], [2.469, 5.627, 21.626], [9.468, 9.411, 23.016], [9.773, 3.455, 15.162], [0.849, 6.588, 16.0], [0.719, 10.554, 23.442], [4.706, 4.627, 16.756], [5.994, 10.759, 18.827], [1.322, 4.342, 19.43], [2.466, 0.379, 21.622], [0.716, 1.494, 21.916], [2.467, 4.158, 23.019], [9.114, 7.366, 17.669], [5.97, 8.157, 21.426], [6.042, 6.537, 17.773], [6.516, 9.92, 14.945], [9.096, 6.293, 14.286], [2.612, 7.872, 18.126], [4.548, 9.395, 19.416], [4.368, 1.65, 19.86], [2.848, 7.236, 16.04], [4.041, 0.93, 16.357], [0.295, 9.784, 15.481], [2.865, 9.371, 15.832], [2.222, 9.802, 13.364], [0.534, 0.869, 17.269], [2.981, 2.958, 13.912], [6.68, 6.49, 14.356], [5.904, 8.254, 13.281], [5.586, 10.0, 16.926], [1.511, 2.857, 17.374], [9.784, 3.267, 19.245], [2.768, 5.389, 17.242], [9.677, 7.857, 15.639]]}, "notes_on_the_results": {"known_limit": "Where our DFT code holds a lanthanide's 4f shell in the core, it uses pslibrary's PAW files with an added f projector. That projector was set by agreement with VASP, so a repeat in VASP isn't wholly independent. "}, "run_times": ["melt and quench of 2 cells with the learned potential PET-MAD, 64 runs (164 atoms): 2,667 to 5,602 s each on 4 vCPUs (AMD EPYC, Intel Xeon).", "r²SCAN relaxation in our DFT code, 127 runs (164 atoms): 112 to 2,844 s each on 16 vCPUs (AMD EPYC, Intel Xeon).", "HSE06 single point in our DFT code, 4 runs (164 atoms): 563 to 2,771 s each on 16 vCPUs (AMD EPYC, Intel Xeon)."]}